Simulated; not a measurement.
{"formula": "LiInP2Se6", "space_group": "C2", "property": "refractive index and optical absorption", "method": {"name": "r²SCAN+rVV10 by independent particles, moved to HSE06's gap, without excitons, local fields, phonons or spin–orbit coupling", "program": "dft", "known_error": "In our tests on 54 crystals with direct gaps over 1.2 eV, it missed the refractive index measured below the gap by 3% on average, while Abbe numbers were about a quarter too high, and absorption near the edge was often only half the measured."}, "notes": ["Local fields would lower the index and the absorption most for light polarised perpendicular to its layers. In our tests on four layered semiconductors, that index less the one within the layers was 0.2 to 0.6 too high, so a large birefringence may be half the real one, and a small one many times too small or of the wrong sign.", "The onsets share the error of HSE06's gap. In our tests on 150 semiconductors to which it gave 1 to 4 eV, HSE06 missed the measured gap by 0.3 eV on average, and was up to about 1 eV too narrow in ionic ones.", "Coordinates of k are in the reciprocal axes of the conventional cell.", "The remaining notes are on the crystal's structure and ground state.", "The gap in r²SCAN+rVV10 is typically 20 to 30% too narrow, by our tests."], "values": {"refractive_index_at_long_wavelengths": 2.65, "electronic_permittivity": 7.04, "refractive_index_at_589_nm": 2.89, "refractive_index_at_589_nm_by_polarisation": {"perpendicular to the ab plane": 2.56, "along b": 3.04, "along a": 3.04}, "birefringence_at_long_wavelengths": 0.366, "birefringence_at_589_nm": 0.484, "abbe_number": null, "onset_of_direct_absorption_at_1_per_μm_eV": 2.76, "onset_above_band_gap_eV": 0.73, "onset_of_direct_absorption_at_10_per_μm_eV": 3.16, "direct_absorption_at_589_nm_per_μm": 0, "efficiency_of_an_ideal_solar_cell_0.5_μm_thick_by_direct_absorption_percent": 7.8}, "structure": {"cell": {"a": 6.411, "b": 11.112, "c": 7.135, "beta": 106.91}, "sites": [["Li", "2a", 0, 0, 0], ["In", "2a", 0, 0.6656, 0], ["P", "4c", 0.053, 0.3325, 0.164], ["Se", "4c", 0.2447, 0.1682, 0.2545], ["Se", "4c", 0.2473, 0.496, 0.255], ["Se", "4c", 0.2534, 0.8338, 0.2529]], "relaxed_in": "r²SCAN+rVV10", "starting_structure": "a calculated one, made by putting other elements into a structure from the Materials Project or the Crystallography Open Database and relaxing it with the learned potential PET-OMat"}, "ground_state": {"method": "r²SCAN+rVV10", "program": "dft", "energy_above_hull_meV_per_atom": 0, "magnetic_order": "none"}, "notes_on_the_results": {"notes": ["Every transition is moved up by 0.53 eV, which makes the least direct gap 2.31 eV, as in HSE06. The band gap in HSE06 is 2.03 eV, and without phonons nothing is absorbed between the two.", "The transition across r²SCAN+rVV10's least direct gap, at a point near k = (0.66, 0.01, −0.56), is weak: its Kane energy 2|p|²/m is 0.10 eV, as a mean over polarisations. The first transition at that point whose mean Kane energy is 1 eV or more lies 0.95 eV higher.", "Direct absorption that is under 1 per μm, but can still matter in a thick piece, begins at the least direct gap of 2.31 eV.", "Some polarisation reaches 1 per μm at 2.66 eV, and at 2.90 eV all of them do, a spread of 0.24 eV. The first polarisation lies at 7° from a and the last perpendicular to the ab plane, 83° apart.", "Up to 9 eV, the mean ε₂, smoothed by 0.1 eV, has peaks of 8.0 at 3.8 eV, 11 at 4.7 eV, 8.1 at 6.8 eV and 7.7 at 8.2 eV.", "The mean index rises by 0.2412 from 656 to 486 nm, for an Abbe number of 7.8, which doesn't count, since the crystal absorbs at or near those wavelengths.", "Sunlight (AM1.5G) offers 13.9 mA/cm² above the band gap of 2.03 eV, of which a film 500 nm thick on a mirror, with no reflection at its front, absorbs 4.9 by direct transitions. With only the radiative loss of a perfect absorber with that gap, a film's efficiency would be 7.8%."]}, "run_times": {"this_property": ["HSE06 single point with band energies (10 atoms, 36 k-points, bands at 7 k-points): 16 s on 16 vCPUs (AMD EPYC).", "r²SCAN+rVV10 single point with independent-particle optics (10 atoms, 80 k-points, 106 bands, k·p interpolation between the k-points): 66 s on 4 vCPUs (Intel Xeon).", "r²SCAN+rVV10 single point with independent-particle optics (10 atoms, 80 k-points, 1 k-point for the optics, 18 empty bands): 45 s on 4 vCPUs (Intel Xeon).", "Together these used 12 vCPU-minutes."]}}